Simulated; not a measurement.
{"formula": "Ca2NiIr4P3", "space_group": "P-4m2", "property": "magnetic moments under pressure", "method": {"name": "r²SCAN, from cells of slightly less and more volume with the shape and atoms relaxed, at 0 K", "program": "dft", "known_error": "In our tests of r²SCAN on three strongly magnetic metals, the net moment's fall with pressure was within 12% of the measured one in two of them, but three times too small in YFe₂, and in 29 crystals whose d ln m/d ln V was 1 or more, another meta-GGA found no magnetic order in half, and typically differed by a factor of two in the rest."}, "notes": ["The values leave out spin–orbit coupling.", "The remaining notes are on the crystal's structure and ground state.", "r²SCAN can give a metal moments that are too large, or that the real one lacks, and can choose the wrong order."], "values": {"log_moment_slope_with_log_volume": 2.12, "hydrostatic_bulk_modulus_GPa": 183}, "structure": {"cell": {"a": 4.066, "c": 9.645}, "sites": [["Ca", "2g", 0, 0.5, 0.2419], ["Ni", "1a", 0, 0, 0], ["Ir", "1c", 0.5, 0.5, 0.5], ["Ir", "1d", 0, 0, 0.5], ["Ir", "2g", 0, 0.5, 0.8707], ["P", "1b", 0.5, 0.5, 0], ["P", "2g", 0, 0.5, 0.6371]], "relaxed_in": "r²SCAN", "starting_structure": "a calculated one from the Alexandria database"}, "ground_state": {"method": "r²SCAN", "program": "dft", "energy_above_hull_meV_per_atom": 46, "magnetic_order": "antiferromagnetic"}, "notes_on_the_results": {"notes": ["With 2% less and more volume (steps of 0.02 in ln V), and the shape and atoms relaxed, in the same magnetic order, the pressure changes by +3.82 and −3.48 GPa, which is a bulk modulus of 183 GPa. Each 1% of volume changes a by 0.36% and c by 0.28%.", "The integral of the spin density's size, which is 0.11 μB per atom, changes by −4.29% when squeezed and by +4.18% when stretched, so d ln m/d ln V is 2.12."]}, "run_times": {"this_property": ["r²SCAN relaxation in a fixed cell, 5 runs (20 atoms, 288 k-points, spin-polarised): from 77 s (2 steps) to 3.3 min (4 steps) on 16 vCPUs (Intel Xeon), summing to 10 min."]}}